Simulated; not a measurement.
{"material": "Mg(0001) on CoSi(001) (FeSi structure)", "family": "metal films on silicides and a germanide", "design": {"metal": "Mg(0001)", "substrate": "CoSi(001)"}, "interface": "Mg(0001) on CoSi(001) (FeSi structure)", "metal_structure": "hcp", "model": "A clean film on a clean face, at 0 K. It is strained to a common cell with at least six of its atoms to a layer, and never to a smaller one or a multiple of that, even where the two lattices match, so it usually meets the face at many different sites. The work of adhesion is the work to part them, or twice the metal's surface energy if that is less. The contact angle follows from it by the Young–Dupré equation.", "method": "r²SCAN+rVV10 with PAW at 450 eV, in the DFT code. The learned potential PET-MAD searched for the face's reconstruction and the film's placing, and DFT relaxed the lowest that it found, with the ceramic's lower half held and the film's outer layers rigid. There is no dipole correction. Each material's crystal and surface energy, and an insulator's band edges, were calculated once beforehand, and aren't among this design's timed runs.", "check_against_measurements": {"summary": "No measurement of wetting was found for these crystals, so the values are unchecked. On insulating oxides and halides, the same method's changes were 0.73 J/m² off, against 0.84 for predicting none.", "properties": {}}, "caution": "Some of these results are doubtful; see the notes after them.", "work_of_adhesion_J_per_m2": 1.33, "work_to_part_J_per_m2": 2.2, "work_to_part_before_sides_relax_J_per_m2": 2.43, "work_to_part_by_PET_MAD_J_per_m2": 1.95, "given_back_as_sides_relax_J_per_m2": {"film": 0.13, "ceramic": 0.1}, "contact_angle_degrees": 0, "metal_surface_energy_J_per_m2": 0.66, "ceramic_surface_energy_mean_of_both_faces_J_per_m2": 2.4, "first_layer_above_highest_ceramic_atom_angstrom": 2.02, "first_layer_to_nearest_ceramic_atom": {"Mg–Co": {"least_angstrom": 2.51, "mean_angstrom": 2.74, "film_atoms": 12, "film_atoms_near_the_least": 9, "near_means_within_angstrom": 0.35}, "Mg–Si": {"least_angstrom": 2.61, "mean_angstrom": 2.77, "film_atoms": 12, "film_atoms_near_the_least": 11, "near_means_within_angstrom": 0.35}}, "in_the_top_angstrom_of_a_cell_of_the_bare_face": "2 Si and 2 Co", "area_angstrom2": 95.7, "film_principal_strains": [-0.0282, -0.0649], "angle_as_laid_between_film_shortest_in_plane_bond_and_face_shortest_repeat_degrees": 14.0, "k_mesh": [4, 2, 1], "crystals": ["CoSi is indexed in P213, with a = 4.376 Å, as DFT relaxed it. It started from the Crystallography Open Database's entry 1010036, which PET-MAD relaxed first."], "structure_relaxed_by_PET_MAD": {"cell_angstrom": [[4.376, 4.376, 0.0], [-8.751, 13.127, 0.0], [0.0, 0.0, 28.392]], "elements": ["Co", "Co", "Co", "Co", "Co", "Si", "Si", "Si", "Si", "Si", "Si", "Si", "Si", "Si", "Si", "Co", "Co", "Co", "Co", "Co", "Co", "Co", "Co", "Co", "Co", "Si", "Si", "Si", "Si", "Si", "Si", "Si", "Si", "Si", "Si", "Co", "Co", "Co", "Co", "Co", "Co", "Co", "Co", "Co", "Co", "Si", "Si", "Si", "Si", "Si", "Si", "Si", "Si", "Si", "Si", "Co", "Co", "Co", "Co", "Co", "Co", "Co", "Co", "Co", "Co", "Si", "Si", "Si", "Si", "Si", "Si", "Si", "Si", "Si", "Si", "Co", "Co", "Co", "Co", "Co", "Mg", "Mg", "Mg", "Mg", "Mg", "Mg", "Mg", "Mg", "Mg", "Mg", "Mg", "Mg", "Mg", "Mg", "Mg", "Mg", "Mg", "Mg", "Mg", "Mg", "Mg", "Mg", "Mg", "Mg", "Mg", "Mg", "Mg", "Mg", "Mg", "Mg", "Mg", "Mg", "Mg", "Mg", "Mg", "Mg", "Mg", "Mg", "Mg", "Mg", "Mg", "Mg", "Mg", "Mg", "Mg", "Mg", "Mg", "Mg"], "positions_angstrom": [[-0.494, 11.359, 5.547], [-4.87, 11.359, 5.547], [-4.87, 15.735, 5.547], [-0.494, 2.608, 5.547], [-0.494, 6.984, 5.547], [-2.69, 10.552, 5.5], [-2.69, 14.927, 5.5], [1.685, 1.8, 5.5], [1.685, 6.176, 5.5], [-2.69, 6.176, 5.5], [-0.43, 9.167, 6.126], [-4.805, 9.167, 6.126], [-4.805, 13.543, 6.126], [3.946, 4.792, 6.126], [-0.43, 4.792, 6.126], [-2.654, 12.703, 6.346], [-7.03, 12.703, 6.346], [1.721, 3.952, 6.346], [1.721, 8.328, 6.346], [-2.654, 8.328, 6.346], [-1.749, 10.467, 7.622], [-6.125, 10.467, 7.622], [-6.125, 14.842, 7.622], [2.627, 6.091, 7.622], [-1.749, 6.091, 7.622], [-3.975, 11.342, 7.635], [-3.975, 15.718, 7.635], [0.401, 2.591, 7.635], [0.401, 6.967, 7.635], [-3.975, 6.967, 7.635], [-1.778, 12.717, 8.458], [-6.154, 12.717, 8.458], [2.598, 3.966, 8.458], [-1.778, 3.966, 8.458], [-1.778, 8.342, 8.458], [-3.92, 9.207, 8.503], [-3.92, 13.583, 8.503], [0.456, 0.456, 8.503], [0.456, 4.831, 8.503], [0.456, 9.207, 8.503], [-0.461, 11.406, 9.758], [-4.839, 11.406, 9.773], [-4.84, 15.773, 9.777], [-0.463, 2.658, 9.768], [-0.459, 7.019, 9.769], [-2.609, 10.529, 9.812], [-6.979, 10.52, 9.845], [1.766, 1.766, 9.849], [1.77, 6.149, 9.831], [-2.599, 6.134, 9.833], [-0.398, 9.155, 10.636], [-4.779, 9.166, 10.644], [-4.771, 13.531, 10.675], [3.987, 4.79, 10.655], [-0.401, 4.774, 10.672], [-2.643, 12.658, 10.689], [-7.023, 12.64, 10.701], [1.713, 3.891, 10.689], [1.728, 8.279, 10.703], [-2.658, 8.263, 10.648], [-1.712, 10.486, 11.894], [-6.081, 10.488, 11.984], [-6.103, 14.842, 11.973], [2.681, 6.13, 11.923], [-1.723, 6.104, 11.966], [-3.921, 11.362, 12.097], [-3.966, 15.688, 12.104], [0.437, 2.6, 12.25], [0.44, 6.984, 12.118], [-3.951, 6.959, 12.118], [-1.649, 12.674, 12.8], [-6.072, 12.69, 12.824], [2.664, 3.967, 12.749], [-1.717, 3.983, 12.877], [-1.763, 8.314, 12.727], [-3.861, 9.203, 12.793], [-3.853, 13.531, 12.928], [-8.296, 13.496, 12.873], [0.512, 4.852, 12.859], [0.403, 9.167, 12.865], [-6.846, 30.477, 15.268], [-9.028, 28.304, 14.683], [-5.993, 27.588, 14.649], [-8.153, 25.314, 14.906], [-5.119, 24.425, 14.709], [-2.26, 23.725, 14.548], [-7.444, 22.331, 15.205], [-4.503, 21.568, 15.182], [-1.62, 20.962, 15.346], [-3.779, 18.718, 15.257], [-9.667, 31.21, 15.148], [-11.947, 28.933, 14.737], [-8.346, 29.911, 17.754], [-10.492, 27.77, 17.597], [-7.601, 27.038, 17.519], [-5.393, 29.183, 17.583], [-6.841, 24.111, 17.563], [-3.933, 23.393, 17.551], [-4.723, 26.279, 17.673], [-6.158, 21.17, 17.694], [-3.244, 20.44, 17.785], [-1.061, 22.65, 17.751], [-11.257, 30.645, 17.734], [-9.023, 32.835, 17.688], [-6.697, 30.486, 20.329], [-8.885, 28.298, 20.329], [-5.968, 27.569, 20.329], [-8.156, 25.381, 20.329], [-5.239, 24.652, 20.329], [-2.322, 23.923, 20.329], [-7.426, 22.464, 20.329], [-4.509, 21.735, 20.329], [-1.592, 21.006, 20.329], [-3.78, 18.818, 20.329], [-9.614, 31.216, 20.329], [-11.802, 29.028, 20.329], [-8.399, 30.0, 22.892], [-10.587, 27.812, 22.892], [-7.67, 27.083, 22.892], [-5.482, 29.271, 22.892], [-6.94, 24.166, 22.892], [-4.023, 23.437, 22.892], [-4.752, 26.354, 22.892], [-6.211, 21.249, 22.892], [-3.294, 20.52, 22.892], [-1.106, 22.707, 22.892], [-11.316, 30.73, 22.892], [-9.128, 32.917, 22.892]]}, "structure_relaxed_by_DFT": {"cell_angstrom": [[4.376, 4.376, 0.0], [-8.751, 13.127, 0.0], [0.0, 0.0, 28.392]], "elements": ["Co", "Co", "Co", "Co", "Co", "Si", "Si", "Si", "Si", "Si", "Si", "Si", "Si", "Si", "Si", "Co", "Co", "Co", "Co", "Co", "Co", "Co", "Co", "Co", "Co", "Si", "Si", "Si", "Si", "Si", "Si", "Si", "Si", "Si", "Si", "Co", "Co", "Co", "Co", "Co", "Co", "Co", "Co", "Co", "Co", "Si", "Si", "Si", "Si", "Si", "Si", "Si", "Si", "Si", "Si", "Co", "Co", "Co", "Co", "Co", "Co", "Co", "Co", "Co", "Co", "Si", "Si", "Si", "Si", "Si", "Si", "Si", "Si", "Si", "Si", "Co", "Co", "Co", "Co", "Co", "Mg", "Mg", "Mg", "Mg", "Mg", "Mg", "Mg", "Mg", "Mg", "Mg", "Mg", "Mg", "Mg", "Mg", "Mg", "Mg", "Mg", "Mg", "Mg", "Mg", "Mg", "Mg", "Mg", "Mg", "Mg", "Mg", "Mg", "Mg", "Mg", "Mg", "Mg", "Mg", "Mg", "Mg", "Mg", "Mg", "Mg", "Mg", "Mg", "Mg", "Mg", "Mg", "Mg", "Mg", "Mg", "Mg", "Mg", "Mg"], "positions_angstrom": [[-0.494, 11.359, 5.547], [-4.87, 11.359, 5.547], [-4.87, 15.735, 5.547], [-0.494, 2.608, 5.547], [-0.494, 6.984, 5.547], [-2.69, 10.552, 5.5], [-2.69, 14.927, 5.5], [1.685, 1.8, 5.5], [1.685, 6.176, 5.5], [-2.69, 6.176, 5.5], [-0.43, 9.167, 6.126], [-4.805, 9.167, 6.126], [-4.805, 13.543, 6.126], [3.946, 4.792, 6.126], [-0.43, 4.792, 6.126], [-2.654, 12.703, 6.346], [-7.03, 12.703, 6.346], [1.721, 3.952, 6.346], [1.721, 8.328, 6.346], [-2.654, 8.328, 6.346], [-1.749, 10.467, 7.622], [-6.125, 10.467, 7.622], [-6.125, 14.842, 7.622], [2.627, 6.091, 7.622], [-1.749, 6.091, 7.622], [-3.975, 11.342, 7.635], [-3.975, 15.718, 7.635], [0.401, 2.591, 7.635], [0.401, 6.967, 7.635], [-3.975, 6.967, 7.635], [-1.778, 12.717, 8.458], [-6.154, 12.717, 8.458], [2.598, 3.966, 8.458], [-1.778, 3.966, 8.458], [-1.778, 8.342, 8.458], [-3.92, 9.207, 8.503], [-3.92, 13.583, 8.503], [0.456, 0.456, 8.503], [0.456, 4.831, 8.503], [0.456, 9.207, 8.503], [-0.456, 11.406, 9.776], [-4.834, 11.405, 9.792], [-4.832, 15.764, 9.792], [-0.456, 2.656, 9.787], [-0.45, 7.013, 9.784], [-2.613, 10.541, 9.822], [-6.978, 10.523, 9.854], [1.763, 1.772, 9.856], [1.771, 6.155, 9.84], [-2.6, 6.141, 9.837], [-0.401, 9.154, 10.63], [-4.78, 9.17, 10.65], [-4.772, 13.535, 10.678], [3.98, 4.783, 10.654], [-0.399, 4.777, 10.676], [-2.635, 12.676, 10.706], [-7.019, 12.655, 10.7], [1.716, 3.907, 10.691], [1.734, 8.297, 10.711], [-2.655, 8.281, 10.644], [-1.703, 10.488, 11.901], [-6.081, 10.488, 11.993], [-6.114, 14.842, 11.978], [2.682, 6.132, 11.931], [-1.73, 6.101, 11.965], [-3.92, 11.362, 12.099], [-3.975, 15.683, 12.093], [0.43, 2.602, 12.241], [0.435, 6.98, 12.101], [-3.952, 6.961, 12.108], [-1.628, 12.676, 12.821], [-6.068, 12.684, 12.803], [2.668, 3.96, 12.755], [-1.705, 3.983, 12.875], [-1.747, 8.304, 12.703], [-3.833, 9.205, 12.791], [-3.837, 13.528, 12.935], [-8.282, 13.49, 12.86], [0.53, 4.858, 12.865], [0.414, 9.167, 12.85], [-6.884, 30.459, 15.277], [-9.059, 28.273, 14.686], [-6.006, 27.6, 14.602], [-8.16, 25.283, 14.894], [-5.129, 24.379, 14.683], [-2.252, 23.716, 14.541], [-7.456, 22.306, 15.2], [-4.501, 21.552, 15.181], [-1.625, 20.965, 15.351], [-3.777, 18.72, 15.239], [-9.682, 31.207, 15.135], [-11.96, 28.925, 14.719], [-8.368, 29.912, 17.773], [-10.513, 27.76, 17.61], [-7.618, 27.045, 17.499], [-5.409, 29.181, 17.576], [-6.858, 24.11, 17.566], [-3.945, 23.39, 17.56], [-4.738, 26.272, 17.672], [-6.174, 21.171, 17.686], [-3.253, 20.436, 17.781], [-1.068, 22.649, 17.748], [-11.275, 30.637, 17.714], [-9.037, 32.829, 17.687], [-6.688, 30.472, 20.307], [-8.876, 28.284, 20.307], [-5.958, 27.555, 20.307], [-8.146, 25.367, 20.307], [-5.229, 24.638, 20.307], [-2.312, 23.909, 20.307], [-7.417, 22.45, 20.307], [-4.5, 21.721, 20.307], [-1.583, 20.992, 20.307], [-3.771, 18.804, 20.307], [-9.605, 31.202, 20.307], [-11.793, 29.014, 20.307], [-8.389, 29.986, 22.869], [-10.577, 27.798, 22.869], [-7.66, 27.069, 22.869], [-5.472, 29.257, 22.869], [-6.931, 24.152, 22.869], [-4.014, 23.423, 22.869], [-4.743, 26.34, 22.869], [-6.202, 21.235, 22.869], [-3.284, 20.506, 22.869], [-1.097, 22.693, 22.869], [-11.306, 30.716, 22.869], [-9.119, 32.903, 22.869]]}, "work_of_adhesion_is_capped": "The calculated work to part is larger than the metal's own work of cohesion, so the work of adhesion is the latter. The work to part is the interface's, and a margin of under about 0.1 J/m² doesn't settle which would break first.", "notes_on_the_results": {"known_limit": "The work to part is the strained film's, while the metal's surface energy is the unstrained one. The contact angle, the cap on the work of adhesion and any interface energy therefore mix the two, and may be biased where the strain changes the film's area by over 5%, as it does in this cell. The size of that bias wasn't calculated. "}, "run_times": ["search of a film's placings with PET-MAD (128 atoms): 67 s on 16 vCPUs (Intel Xeon).", "r²SCAN+rVV10 relaxation of a slab, 5 runs (48 to 128 atoms): 58 to 176 s each on 16 vCPUs (AMD EPYC)."]}